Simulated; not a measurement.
{"formula": "Sc2HfVO6", "space_group": "R3", "property": "relaxed structure and formation energy", "method": {"name": "r²SCAN+U (U = 1 eV on V)", "program": "dft", "known_error": "On oxides and halides with a U in our tests, it missed measured formation enthalpies by 0.03 eV per atom and volumes by 1% on average. Its competing phases and elements may have used any of our builds. Put on one zero, their energies agreed within 0.13 meV per atom in nine of ten, but about one magnetic run in fifty ended in another state."}, "notes": ["A learned potential took the relaxation's first steps, and DFT finished it. No distortion of lower symmetry was looked for, except any that an order of spins or orbitals brings, so the crystal may be unstable against one.", "The values with spin–orbit coupling rest on a further run, with no atom moved and the spins started along c. All the others leave it out.", "The hull is built from a list of measured and predicted phases of these elements, in the same method. Most of those were relaxed by a learned potential and then loosely by DFT, which in a few left the potential's cell as it was.", "The energies of the metals with a U, and of O₂, F₂ and Cl₂, each have a shift that is fitted to measured formation enthalpies.", "A label such as Sc1 counts that element's sites, in the structure's order.", "The formation energy is relative to hcp Sc (ferromagnetic in r²SCAN, unlike the real metal; the moments lower that metal by about 40 meV per Sc atom), hcp Hf, V's fitted energy and O₂'s fitted energy.", "Our list of phases has no other structure of this formula, so none was compared.", "Its gap is called direct or indirect in the zone of the magnetic cell, which is twice as large as the crystal's primitive cell and folds its bands.", "In our tests on oxides, the gap in r²SCAN with a U missed measured ones by 0.5 eV on average, and was about as often too wide as too narrow.", "r²SCAN+U can choose the wrong magnetic order, or give one to a crystal that really has none."], "structure": {"cell": {"a": 5.333, "c": 14.326}, "sites": [["Sc", "3a", 0, 0, 0], ["Sc", "3a", 0, 0, 0.4956], ["Hf", "3a", 0, 0, 0.2076], ["V", "3a", 0, 0, 0.7025], ["O", "9b", 0.0061, 0.7091, 0.1052], ["O", "9b", 0.0312, 0.3581, 0.2695]], "relaxed_in": "r²SCAN+U (U = 1 eV on V)", "before_relaxation": {"source": "a calculated one from the Alexandria database", "space_group": "R3", "cell": {"a": 5.379, "c": 14.473}, "sites": [["Sc", "3a", 0, 0, 0], ["Sc", "3a", 0, 0, 0.4962], ["Hf", "3a", 0, 0, 0.2073], ["V", "3a", 0, 0, 0.7033], ["O", "9b", 0.0088, 0.7118, 0.1059], ["O", "9b", 0.0292, 0.3555, 0.2695]]}}, "values": {"formation_energy_eV_per_atom": -3.521, "energy_above_hull_meV_per_atom": 47, "band_gap_eV": 1.97, "gap_is_direct": false, "least_direct_gap_eV": 2.1, "density_g_per_cm3": 5.86, "volume_Å3_per_atom": 11.76, "magnetic_order": "antiferromagnetic", "kind_of_order_is_decided_in_this_method": true, "net_moment_μB_per_formula_unit": 0.0, "formation_energy_with_spin_orbit_eV_per_atom": -3.52, "band_gap_with_spin_orbit_eV": 1.95, "dimensions_of_bonding": 3, "is_polar": true, "nearest_neighbours_Å": {"Hf–O": 2.04, "Sc–O": 2.04, "V–O": 2.16}, "neighbours": {"Sc1": "6 O (3 at 2.09 and 3 at 2.17 Å) [ScO₆ octahedron, angles 77 to 102°]", "Sc2": "6 O (3 at 2.04 and 3 at 2.24 Å) [ScO₆ octahedron, angles 78 to 105°]", "Hf": "6 O (3 at 2.04 and 3 at 2.15 Å) [HfO₆ octahedron, angles 78 to 102°]", "V": "6 O (3 at 2.16 and 3 at 2.17 Å) [VO₆ octahedron, angles 81 to 100°]", "O1": "2 Sc at 2.04 and 2.17 Å, 1 Hf at 2.15 Å and 1 V at 2.16 Å", "O2": "1 Hf at 2.04 Å, 2 Sc at 2.09 and 2.24 Å and 1 V at 2.17 Å"}, "shortest_distances_of_other_pairs_Å": {"Sc–V": 2.96, "Sc–Hf": 2.97, "Hf–V": 3.85, "Sc–Sc": 3.86}, "lowest_mixture_of_other_formulas": [{"formula": "Sc2O3", "space_group": "Ia-3", "share_of_atoms": 0.5, "formation_energy_eV_per_atom": -3.946, "structure_is_from": "the Materials Project"}, {"formula": "HfO2", "space_group": "P2_1/c", "share_of_atoms": 0.3, "formation_energy_eV_per_atom": -3.9, "structure_is_from": "the Materials Project"}, {"formula": "VO", "space_group": "Pmmn", "share_of_atoms": 0.2, "formation_energy_eV_per_atom": -2.125, "structure_is_from": "the Materials Project"}], "energy_above_that_mixture_meV_per_atom": 47}, "notes_on_the_results": {"notes": ["Through its 6 O, Sc1 shares a face with 1 Hf, edges with 3 V, and corners with 6 Sc (Sc–O–Sc 131 to 133°) and 3 Hf. Through its 6 O, Sc2 shares a face with 1 V, edges with 3 Hf, and corners with 6 Sc (Sc–O–Sc 131 to 133°) and 3 V. Through its 6 O, Hf shares a face with 1 Sc, edges with 3 Sc, and corners with 3 Sc and 6 V. Through its 6 O, V shares a face with 1 Sc, edges with 3 Sc, and corners with 3 Sc and 6 Hf.", "Occupations of the d shells' natural orbitals, out of 1 for each spin, with U = 1 eV on V: V, majority 0.96 × 2, 0.94, 0.15 × 2 and minority 0.13 × 2, 0.04 × 3."]}, "run_times": {"relaxation_and_ground_state": ["The learned potential PET-OMat, first guess at the structure, which DFT may not use (10 atoms): 7 s on 4 vCPUs (AMD EPYC).", "r²SCAN+U single point, 6 runs (spin-polarised): from 13 s (10 atoms, 108 k-points, light settings) to 34 s (10 atoms, 7×7×7 k-mesh) on 4 vCPUs, summing to 2.0 min.", "r²SCAN+U single point, 4 runs (spin-polarised): from 11 s (10 atoms, 400 k-points) to 24 s (20 atoms, 200 k-points) on 16 vCPUs (AMD EPYC), summing to 69 s.", "r²SCAN+U relaxation (10 atoms, 98 k-points, spin-polarised, 6 steps): 11 s on 16 vCPUs (AMD EPYC).", "r²SCAN+U single point (10 atoms, 98 k-points, light settings): 13 s on 4 vCPUs (Intel Xeon).", "r²SCAN+U single point with band energies, 4 runs (20 atoms, spin-polarised): from 16 s (24 k-points, bands at 14 k-points) to 1.7 min (200 k-points, bands at 146 k-points) on 16 vCPUs (AMD EPYC), summing to 4.2 min.", "r²SCAN+U+SOC single point with band energies (20 atoms, 24 k-points, bands at 14 k-points): 42 s on 16 vCPUs (AMD EPYC).", "Together these used 1.8 vCPU-hours."]}}